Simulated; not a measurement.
{"formula": "Fe3Co4", "space_group": "I4/mmm", "property": "relaxed structure and formation energy", "method": {"name": "r²SCAN", "program": "dft", "known_error": "On magnetic metals in our tests, it missed measured formation enthalpies by 0.08 eV per atom and volumes by 2% on average. Its competing phases and elements may have used one too. Put on one zero, their energies agreed within 0.13 meV per atom in nine of ten, but about one magnetic run in fifty ended in another state."}, "notes": ["A learned potential took the relaxation's first steps, and DFT finished it. No distortion of lower symmetry was looked for, except any that an order of spins or orbitals brings, so the crystal may be unstable against one.", "The hull is built from a list of measured and predicted phases of these elements, in the same method. Most of those were relaxed by a learned potential and then loosely by DFT, which in a few left the potential's cell as it was.", "In our tests the cohesive energies of 22 transition metals missed by 0.4 eV per atom on average, and a compound carries its elements' errors in proportion.", "The states at the Fermi level are averaged over about 0.1 eV.", "A label such as Fe1 counts that element's sites, in the structure's order.", "The formation energy is relative to ferromagnetic bcc Fe and ferromagnetic fcc Co (lower in r²SCAN than its usual form).", "Our list of phases has no other structure of this formula, so none was compared.", "r²SCAN puts the magnetic metals Cr, Fe and Co too low in energy beside many of their compounds, so one that has been made can seem unstable, most of all where that element is among its competing phases. In our tests, the formation energies of CoSb, Co₂P, Zr₂Co, HfCo₂, FeGe, FeSi and Cr₃Si lay about 0.1 to 0.2 eV per atom above measured ones, but those of Pt's alloys with Cr or Fe (CrPt₃, FePt, FePt₃ and Fe₃Pt) lay about as far below.", "r²SCAN can give a metal moments that are too large, or that the real one lacks, and can choose the wrong order."], "structure": {"cell": {"a": 2.829, "c": 19.811}, "sites": [["Fe", "2a", 0, 0, 0], ["Fe", "4e", 0, 0, 0.1439], ["Co", "4e", 0, 0, 0.2865], ["Co", "4e", 0, 0, 0.4288]], "relaxed_in": "r²SCAN", "before_relaxation": {"source": "a calculated one from the Alexandria database", "space_group": "I4/mmm", "cell": {"a": 2.838, "c": 19.837}, "sites": [["Fe", "2a", 0, 0, 0], ["Fe", "4e", 0, 0, 0.1441], ["Co", "4e", 0, 0, 0.2875], ["Co", "4e", 0, 0, 0.4286]]}}, "values": {"formation_energy_eV_per_atom": -0.189, "energy_above_hull_meV_per_atom": 0, "cohesive_energy_eV_per_atom": 4.89, "band_gap_eV": 0.0, "states_at_fermi_level_per_eV_per_atom": 0.37, "unenhanced_sommerfeld_coefficient_mJ_per_K2_per_mol_of_atoms": 0.86, "density_g_per_cm3": 8.45, "volume_Å3_per_atom": 11.32, "magnetic_order": "ferromagnetic", "kind_of_order_is_decided_in_this_method": true, "net_moment_μB_per_formula_unit": 15.99, "dimensions_of_bonding": 3, "is_polar": false, "nearest_neighbours_Å": {"Fe–Co": 2.43}, "neighbours": {"Fe1": "8 Co at 2.45 Å and 6 Fe (4 at 2.83 and 2 at 2.85 Å)", "Fe2": "9 Co (4 at 2.43, 4 at 2.46 and 1 at 2.82 Å) and 5 Fe (4 at 2.83 and 1 at 2.85 Å)", "Co1": "5 Fe (4 at 2.43 and 1 at 2.82 Å) and 9 Co (4 at 2.47, 1 at 2.82 and 4 at 2.83 Å)", "Co2": "8 Fe (4 at 2.45 and 4 at 2.46 Å) and 6 Co (2 at 2.82 and 4 at 2.83 Å)"}, "lowest_mixture_of_other_formulas": [{"formula": "Fe2Co3", "space_group": "I4/mmm", "share_of_atoms": 0.714, "formation_energy_eV_per_atom": -0.176, "structure_is_from": "Alexandria"}, {"formula": "FeCo", "space_group": "Pm-3m", "share_of_atoms": 0.286, "formation_energy_eV_per_atom": -0.219, "structure_is_from": "the Materials Project"}], "energy_above_that_mixture_meV_per_atom": -1}, "notes_on_the_results": {"notes": ["The relaxed crystal is itself among the listed phases, one from Alexandria."]}, "run_times": {"relaxation_and_ground_state": ["The learned potential PET-OMat, first guess at the structure, which DFT may not use (7 atoms): 10 s on 4 vCPUs (Intel Xeon).", "r²SCAN single point, 24 runs: from 6 s (7 atoms, 128 k-points, spin-polarised) to 37 s (7 atoms, 1,323 k-points, spin-polarised) on 4 vCPUs, summing to 7.2 min.", "r²SCAN single point, 10 runs (spin-polarised): from 8 s (14 atoms, 196 k-points, light settings) to 26 s (28 atoms, 144 k-points, light settings) on 16 vCPUs (AMD EPYC), summing to 1.9 min.", "r²SCAN relaxation, 4 runs (spin-polarised): from 8 s (7 atoms, 484 k-points, 5 steps) to 77 s (28 atoms, 120 k-points, 7 steps) on 16 vCPUs, summing to 2.4 min.", "r²SCAN relaxation (7 atoms, 1,323 k-points, spin-polarised, 5 steps): 37 s on 4 vCPUs (Intel Xeon 6975P-C).", "r²SCAN single point, 3 runs (7 atoms, 400 k-points, spin-polarised, light settings): 59 s to 4.4 min each on 4 vCPUs (AMD EPYC), summing to 8.9 min.", "r²SCAN single point, 3 runs (14 atoms, 200 k-points, spin-polarised, light settings): 1.9 to 3.3 min each on 16 vCPUs (AMD EPYC), summing to 8.0 min.", "r²SCAN single point, with its SCF unconverged, 3 runs (14 atoms, 200 k-points, spin-polarised, light settings): 3.2 to 4.5 min each on 4 vCPUs (AMD EPYC), summing to 12 min.", "r²SCAN single point with band energies (7 atoms, 1,323 k-points, bands at 245 k-points, spin-polarised): 17 s on 16 vCPUs (Intel Xeon Platinum 8375C).", "Together these used 5.3 vCPU-hours."]}}